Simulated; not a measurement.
{"series": "Core levels of the products of the adsorption of the compounds MCl5 on bare W(110)", "what_changes": "the central atom M", "about": "These values are gathered from the members' own records, and the series may have further members that aren't given here. A pair of members is compared in the methods that have both. The methods disagree on it if two put it in opposite orders, each by more than any stated margin, and it's otherwise too close to tell if one is within that margin. Signs are counted likewise. A percentage is null where the mean size is within the margin. Agreement between methods doesn't show that they're right.", "quantities": [{"quantity": "shift of the named atom's line from the free molecule's, in eV", "methods_and_checks": ["Plane-wave PAW DFT in VASP 6.6.1, as the difference of total energies with and without a core hole, corrected on a surface for the hole's periodic images. Each functional takes the same structure, which r²SCAN+rVV10 in our DFT code relaxed, mostly from a learned potential's proposal. Each element's binding energies are tied to one measured line, so the functionals' agreement on their size shows little, and it's their changes between members that test them. The runs have a frozen core, and on our test molecules r²SCAN's 2p shifts of Al, Si, P and S were on average 6 to 7% larger than all-electron PySCF's, by up to 0.6 eV, and some metals' were off by as large a share or more. A small shift whose initial- and final-state parts nearly cancel can be off by a larger one. A member with unlike atoms of an element gives the sort that its note names. Unless the quantity names an element, that atom can be of another element from one member to the next, as the one that binds comes first. Outside metals each face has its own zero, its vacuum level, so a change of binding energy between faces includes that of their potentials, and spectra wouldn't show it as it stands. Members can differ in their site and coverage, and their own records have the known errors."], "members": [{"member": "NbCl5", "note": "3d5/2 of Nb in Cl2Nb, bonded to 2 Cl, and to 4 W of the surface; counted from free NbCl5's Nb bonded to 5 Cl; its sort is unchecked against measurements", "r²SCAN": -6.43, "RPBE": -6.25, "PBEsol": -5.97}, {"member": "TaCl5", "note": "4f7/2 of Ta in Cl4Ta, bonded to 4 Cl, and to 4 W of the surface; counted from free TaCl5's Ta bonded to 5 Cl; its sort is unchecked against measurements", "r²SCAN": -5.23, "RPBE": -5.1, "PBEsol": -4.86}], "agreement": {"margin": 0.1, "all methods": {"on_each_member's_sign": {"agree": 2, "disagree": 0}, "on_each_pair's_order": {"agree": 1, "disagree": 0}}, "RPBE against r²SCAN": {"on_each_member's_sign": {"agree": 2, "disagree": 0}, "on_each_pair's_order": {"agree": 1, "disagree": 0}, "mean_difference": 0.155, "mean_absolute_difference_as_percent_of_the_mean_size": 2.7, "mean_absolute_difference_in_changes_between_members_as_percent_of_their_mean_size": 4.2}, "PBEsol against r²SCAN": {"on_each_member's_sign": {"agree": 2, "disagree": 0}, "on_each_pair's_order": {"agree": 1, "disagree": 0}, "mean_difference": 0.415, "mean_absolute_difference_as_percent_of_the_mean_size": 7.1, "mean_absolute_difference_in_changes_between_members_as_percent_of_their_mean_size": 7.5}}}, {"quantity": "Cl 2p3/2 binding energy from the Fermi level, in eV", "methods_and_checks": ["Plane-wave PAW DFT in VASP 6.6.1, as the difference of total energies with and without a core hole, corrected on a surface for the hole's periodic images. Each functional takes the same structure, which r²SCAN+rVV10 in our DFT code relaxed, mostly from a learned potential's proposal. Each element's binding energies are tied to one measured line, so the functionals' agreement on their size shows little, and it's their changes between members that test them. The runs have a frozen core, and on our test molecules r²SCAN's 2p shifts of Al, Si, P and S were on average 6 to 7% larger than all-electron PySCF's, by up to 0.6 eV, and some metals' were off by as large a share or more. A small shift whose initial- and final-state parts nearly cancel can be off by a larger one. A member with unlike atoms of an element gives the sort that its note names. Unless the quantity names an element, that atom can be of another element from one member to the next, as the one that binds comes first. Outside metals each face has its own zero, its vacuum level, so a change of binding energy between faces includes that of their potentials, and spectra wouldn't show it as it stands. Members can differ in their site and coverage, and their own records have the known errors."], "members": [{"member": "NbCl5", "note": "2p3/2 of Cl, bonded to 3 W of the surface; its sort is unchecked against measurements", "r²SCAN": 199.46, "RPBE": 199.5, "PBEsol": 199.54}, {"member": "MoCl5", "note": "2p3/2 of Cl, bonded to 3 W of the surface; its sort is unchecked against measurements", "r²SCAN": 199.45, "RPBE": 199.5, "PBEsol": 199.53}, {"member": "TaCl5", "note": "2p3/2 of Cl, bonded to 3 W of the surface; its sort is unchecked against measurements", "r²SCAN": 199.52, "RPBE": 199.57, "PBEsol": 199.6}, {"member": "WCl5", "note": "2p3/2 of Cl, bonded to 3 W of the surface; its sort is unchecked against measurements", "r²SCAN": 199.5, "RPBE": 199.54, "PBEsol": 199.57}], "agreement": {"margin": 0.1, "all methods": {"on_each_member's_sign": {"agree": 4, "disagree": 0}, "on_each_pair's_order": {"agree": 0, "disagree": 0, "too_close_to_tell": 6}}, "RPBE against r²SCAN": {"on_each_member's_sign": {"agree": 4, "disagree": 0}, "on_each_pair's_order": {"agree": 0, "disagree": 0, "too_close_to_tell": 6}, "mean_difference": 0.045, "mean_absolute_difference_as_percent_of_the_mean_size": 0.0, "mean_absolute_difference_in_changes_between_members_as_percent_of_their_mean_size": null}, "PBEsol against r²SCAN": {"on_each_member's_sign": {"agree": 4, "disagree": 0}, "on_each_pair's_order": {"agree": 0, "disagree": 0, "too_close_to_tell": 6}, "mean_difference": 0.0775, "mean_absolute_difference_as_percent_of_the_mean_size": 0.0, "mean_absolute_difference_in_changes_between_members_as_percent_of_their_mean_size": null}}}, {"quantity": "shift from the substrate's own line, of a surface atom that the species has changed, in eV", "methods_and_checks": ["Plane-wave PAW DFT in VASP 6.6.1, as the difference of total energies with and without a core hole, corrected on a surface for the hole's periodic images. Each functional takes the same structure, which r²SCAN+rVV10 in our DFT code relaxed, mostly from a learned potential's proposal. Each element's binding energies are tied to one measured line, so the functionals' agreement on their size shows little, and it's their changes between members that test them. The runs have a frozen core, and on our test molecules r²SCAN's 2p shifts of Al, Si, P and S were on average 6 to 7% larger than all-electron PySCF's, by up to 0.6 eV, and some metals' were off by as large a share or more. A small shift whose initial- and final-state parts nearly cancel can be off by a larger one. A member with unlike atoms of an element gives the sort that its note names. Unless the quantity names an element, that atom can be of another element from one member to the next, as the one that binds comes first. Outside metals each face has its own zero, its vacuum level, so a change of binding energy between faces includes that of their potentials, and spectra wouldn't show it as it stands. Members can differ in their site and coverage, and their own records have the known errors."], "members": [{"member": "NbCl5", "note": "4f7/2 of surface W bonded to 10 W, and to Cl of the species; its sort is unchecked against measurements", "r²SCAN": -0.13, "RPBE": -0.13, "PBEsol": -0.11}, {"member": "MoCl5", "note": "4f7/2 of surface W bonded to 10 W, and to Cl of the species; its sort is unchecked against measurements", "r²SCAN": -0.22, "RPBE": -0.21, "PBEsol": -0.19}, {"member": "TaCl5", "note": "4f7/2 of surface W bonded to 10 W, and to Cl and Ta of the species; its sort is unchecked against measurements", "r²SCAN": -0.04, "RPBE": -0.02, "PBEsol": -0.01}, {"member": "WCl5", "note": "4f7/2 of surface W bonded to 10 W, and to Cl of the species; its sort is unchecked against measurements", "r²SCAN": -0.19, "RPBE": -0.19, "PBEsol": -0.18}], "agreement": {"margin": 0.1, "all methods": {"on_each_member's_sign": {"agree": 3, "disagree": 0, "too_close_to_tell": 1}, "on_each_pair's_order": {"agree": 2, "disagree": 0, "too_close_to_tell": 4}}, "RPBE against r²SCAN": {"on_each_member's_sign": {"agree": 3, "disagree": 0, "too_close_to_tell": 1}, "on_each_pair's_order": {"agree": 2, "disagree": 0, "too_close_to_tell": 4}, "mean_difference": 0.0075, "mean_absolute_difference_as_percent_of_the_mean_size": 5.2, "mean_absolute_difference_in_changes_between_members_as_percent_of_their_mean_size": null}, "PBEsol against r²SCAN": {"on_each_member's_sign": {"agree": 3, "disagree": 0, "too_close_to_tell": 1}, "on_each_pair's_order": {"agree": 2, "disagree": 0, "too_close_to_tell": 4}, "mean_difference": 0.0225, "mean_absolute_difference_as_percent_of_the_mean_size": 15.5, "mean_absolute_difference_in_changes_between_members_as_percent_of_their_mean_size": null}}}]}